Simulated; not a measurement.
{"material": "amorphous Mg₀.₈Si₀.₂O₁.₂ on GaN", "family": "amorphous insulators on GaN and silicon carbide", "design": {"channel": "GaN", "host": "Mg", "guest": "Si", "share": 0.2, "nitrogen": 0}, "what": "one cell of amorphous Mg₀.₈Si₀.₂O₁.₂", "formula": "Mg48O72Si12", "method": "Quenched from the melt with the learned potential PET-MAD, which also gave the vibrations, and relaxed with its cell in r²SCAN (our DFT code). The gap with vibrations is from one snapshot, so its difference from the gap at rest is noisy. A gap is at Γ. It passes over one filled level for every 20 anions, and up to as many empty ones that are spread over fewer than ten atoms. The optical permittivity is from r²SCAN in VASP.", "check_against_measurements": {"summary": "Barriers for holes were compared with 18 photoemission values from three groups, mostly of simple oxides on GaN. A change of insulator within one group's values was 0.63 eV off, against 1.03 eV for predicting no change, but among the metal oxides alone it was hardly better than predicting no change. Barriers for electrons failed the same check (1.6 eV off, no better than no change), and oxynitrides, the interface's own dipole and the other properties are unchecked.", "properties": {"barrier for holes": {"bar": "missed, with an error in a change of 0.63 eV, where 0.5 was allowed and predicting no change gives 1.03", "least_change_taken_as_resolved": "0.65 eV"}}, "failed": {"barrier for electrons": "an error in a change of 1.63 eV, against a bar of 0.50 and 1.60 for predicting no change"}}, "known_limit": "Against 12 measured cases on GaN and SiC, ten of this method's conduction edges were within about 0.8 eV, as often high as low. MgO's was about 3 eV too low, and that of an oxide of Al and Ti 1.5 eV too high. So a change in the barrier for electrons between insulators was no better than predicting none.", "caveats": ["By our own rule, a cell is partly crystallised if its cations' strongest Bragg peak is over half a perfect crystal's. Glassy ones have 0.15 to 0.4 of it, and some lie between.", "The hybrid's gaps of these glasses can miss those of real films by about 2 eV either way. Silica's is 9.9 eV against a measured 8.9 (Afanas'ev and Stesmans, 2000), and MgO's barriers on GaN are 2.3 eV for holes and 0.1 for electrons, against a measured 1.2 and 2.8 (Supardan and colleagues, 2019)."], "quench_ps": 14.4, "partly_crystallised": false, "density_g_cm3": 2.842, "optical_permittivity_zz": 2.682, "gap_ev": {"r2scan": 3.921, "hse06": 4.93, "dielectric_dependent_pbe0": 6.843, "dielectric_dependent_pbe0_with_vibrations": 6.678}, "cations": {"Mg": {"anions_around": 4.688, "median_bond_angstrom": 2.029}, "Si": {"anions_around": 4.0, "median_bond_angstrom": 1.632}}, "largest_force_left_ev_angstrom": 0.017, "structure_from_learned_potential": {"lattice_angstrom": [[11.581, 0.0, 0.0], [0.0, 11.581, 0.0], [0.0, 0.0, 11.581]], "sites_fractional": [["Mg", 0.8349, 0.1946, 0.5763], ["Mg", 0.1452, 0.5188, 0.333], ["O", 0.0626, 0.2362, 0.0894], ["O", 0.0375, 0.9089, 0.4036], ["O", 0.2953, 0.5255, 0.8796], ["O", 0.4994, 0.075, 0.6507], ["Si", 0.0886, 0.2054, 0.586], ["Mg", 0.257, 0.5574, 0.0527], ["Mg", 0.0256, 0.6476, 0.1094], ["O", 0.2442, 0.7597, 0.5857], ["O", 0.4917, 0.6487, 0.9706], ["Mg", 0.2589, 0.7525, 0.4163], ["O", 0.8488, 0.834, 0.6451], ["Mg", 0.9599, 0.8396, 0.7745], ["O", 0.0072, 0.4177, 0.3277], ["O", 0.2828, 0.4945, 0.4353], ["Mg", 0.9098, 0.8602, 0.0776], ["O", 0.9498, 0.0931, 0.2879], ["Mg", 0.4742, 0.7709, 0.2686], ["O", 0.268, 0.9633, 0.1042], ["O", 0.669, 0.0216, 0.8382], ["O", 0.7535, 0.5377, 0.0207], ["O", 0.059, 0.0987, 0.495], ["Mg", 0.4885, 0.408, 0.6964], ["O", 0.3842, 0.9651, 0.457], ["O", 0.8957, 0.7223, 0.1815], ["O", 0.568, 0.5037, 0.8021], ["Mg", 0.9968, 0.7637, 0.322], ["Mg", 0.6699, 0.9889, 0.1846], ["O", 0.0876, 0.8195, 0.1677], ["Si", 0.7589, 0.4054, 0.0707], ["Si", 0.9593, 0.0682, 0.9105], ["Mg", 0.4976, 0.0192, 0.8181], ["O", 0.7332, 0.1448, 0.1966], ["O", 0.2481, 0.7692, 0.8058], ["Mg", 0.8618, 0.6474, 0.9269], ["Si", 0.349, 0.3293, 0.1662], ["Mg", 0.7162, 0.4619, 0.8542], ["Mg", 0.7525, 0.7737, 0.253], ["Si", 0.0542, 0.0409, 0.3605], ["O", 0.8357, 0.2736, 0.4315], ["O", 0.0973, 0.911, 0.6898], ["Mg", 0.3291, 0.9839, 0.2993], ["Mg", 0.7717, 0.9885, 0.7028], ["O", 0.3811, 0.4475, 0.0988], ["Mg", 0.047, 0.2721, 0.9265], ["Mg", 0.1727, 0.1114, 0.0776], ["Mg", 0.5733, 0.6701, 0.8186], ["O", 0.4697, 0.3153, 0.9022], ["Mg", 0.3803, 0.7668, 0.9232], ["O", 0.2534, 0.7359, 0.0385], ["Mg", 0.0625, 0.3818, 0.1723], ["O", 0.6072, 0.1366, 0.4574], ["O", 0.8784, 0.3618, 0.1297], ["Mg", 0.277, 0.3685, 0.5538], ["O", 0.7043, 0.1802, 0.6804], ["O", 0.8408, 0.732, 0.4068], ["O", 0.0184, 0.679, 0.7284], ["O", 0.1797, 0.0773, 0.3031], ["O", 0.4752, 0.7462, 0.7033], ["O", 0.1127, 0.6691, 0.4069], ["Mg", 0.56, 0.9761, 0.4042], ["O", 0.425, 0.679, 0.4105], ["Mg", 0.7888, 0.1072, 0.365], ["Mg", 0.5617, 0.6902, 0.5613], ["Mg", 0.3348, 0.6443, 0.6853], ["Mg", 0.8407, 0.3794, 0.299], ["Mg", 0.439, 0.9853, 0.0695], ["O", 0.4438, 0.5443, 0.5853], ["O", 0.9123, 0.999, 0.8005], ["Si", 0.5895, 0.1715, 0.5958], ["Mg", 0.6194, 0.5222, 0.2757], ["O", 0.1259, 0.313, 0.502], ["O", 0.4877, 0.8956, 0.9379], ["O", 0.7246, 0.8626, 0.091], ["O", 0.3161, 0.9547, 0.6957], ["O", 0.3413, 0.2331, 0.4657], ["Si", 0.2218, 0.8495, 0.6918], ["Mg", 0.2224, 0.0715, 0.7928], ["O", 0.9672, 0.7913, 0.9355], ["O", 0.1377, 0.5404, 0.1664], ["O", 0.1981, 0.1599, 0.6565], ["Si", 0.234, 0.4442, 0.7809], ["Mg", 0.2085, 0.2377, 0.3654], ["Mg", 0.3397, 0.0964, 0.5654], ["Si", 0.4131, 0.5415, 0.4462], ["O", 0.3157, 0.2296, 0.0614], ["O", 0.8457, 0.5345, 0.7909], ["O", 0.3263, 0.3643, 0.7149], ["Si", 0.4193, 0.2045, 0.9627], ["Mg", 0.0881, 0.6354, 0.5756], ["O", 0.9246, 0.5515, 0.5334], ["O", 0.5945, 0.8531, 0.5197], ["Mg", 0.0092, 0.5144, 0.7992], ["O", 0.7117, 0.7303, 0.8884], ["Mg", 0.9644, 0.3819, 0.4863], ["O", 0.7204, 0.9346, 0.3347], ["O", 0.2317, 0.3393, 0.2397], ["Mg", 0.6657, 0.8859, 0.9349], ["Si", 0.222, 0.8307, 0.1395], ["O", 0.1178, 0.3817, 0.8267], ["O", 0.6649, 0.3935, 0.1757], ["O", 0.9344, 0.0218, 0.0401], ["Mg", 0.1092, 0.7082, 0.8863], ["O", 0.7153, 0.3269, 0.9605], ["Mg", 0.4588, 0.4811, 0.941], ["O", 0.3626, 0.1072, 0.88], ["Mg", 0.9791, 0.9483, 0.5652], ["Mg", 0.4542, 0.8938, 0.603], ["O", 0.1012, 0.0974, 0.9054], ["O", 0.7666, 0.5193, 0.3586], ["Mg", 0.6002, 0.2366, 0.1509], ["Si", 0.8119, 0.6027, 0.4593], ["O", 0.3001, 0.8106, 0.2585], ["O", 0.7161, 0.6257, 0.561], ["O", 0.52, 0.1343, 0.0359], ["O", 0.4954, 0.9504, 0.2317], ["O", 0.6081, 0.6815, 0.2197], ["O", 0.0296, 0.5756, 0.9564], ["O", 0.504, 0.4605, 0.3797], ["O", 0.8279, 0.0296, 0.5374], ["Mg", 0.7298, 0.1823, 0.864], ["Mg", 0.8474, 0.6561, 0.6733], ["O", 0.455, 0.2691, 0.237], ["Mg", 0.6422, 0.6788, 0.0497], ["Mg", 0.7628, 0.866, 0.4912], ["O", 0.1917, 0.5321, 0.6761], ["O", 0.9734, 0.2531, 0.6448], ["Mg", 0.4922, 0.2862, 0.409], ["O", 0.8968, 0.195, 0.905], ["Mg", 0.9036, 0.1671, 0.1354], ["O", 0.537, 0.2994, 0.5841]]}, "structure_after_r2scan": {"lattice_angstrom": [[11.471, -0.049, -0.138], [-0.049, 11.612, 0.055], [-0.138, 0.055, 11.652]], "sites_fractional": [["Mg", 0.8346, 0.196, 0.5801], ["Mg", 0.1468, 0.5224, 0.3371], ["O", 0.0565, 0.2362, 0.0894], ["O", 0.0306, 0.9056, 0.4074], ["O", 0.3073, 0.5319, 0.8621], ["O", 0.5003, 0.0716, 0.6435], ["Si", 0.0927, 0.2018, 0.5826], ["Mg", 0.229, 0.5476, 0.0361], ["Mg", 0.0282, 0.6543, 0.1095], ["O", 0.2432, 0.7596, 0.5922], ["O", 0.4998, 0.6484, 0.9723], ["Mg", 0.2649, 0.7655, 0.4227], ["O", 0.8501, 0.833, 0.6445], ["Mg", 0.9594, 0.8408, 0.7783], ["O", 0.0093, 0.4169, 0.3321], ["O", 0.2848, 0.4827, 0.4382], ["Mg", 0.9085, 0.8619, 0.0787], ["O", 0.9455, 0.0915, 0.2903], ["Mg", 0.4726, 0.7687, 0.2701], ["O", 0.265, 0.9658, 0.1047], ["O", 0.6625, 0.0223, 0.8334], ["O", 0.76, 0.5401, 0.0185], ["O", 0.0589, 0.0936, 0.4959], ["Mg", 0.492, 0.4112, 0.6949], ["O", 0.3756, 0.9476, 0.4563], ["O", 0.8929, 0.7216, 0.181], ["O", 0.5741, 0.5042, 0.8031], ["Mg", 0.9983, 0.7609, 0.3233], ["Mg", 0.6675, 0.9913, 0.1871], ["O", 0.0852, 0.8231, 0.168], ["Si", 0.7586, 0.4089, 0.0712], ["Si", 0.954, 0.0702, 0.9088], ["Mg", 0.4866, 0.0144, 0.8128], ["O", 0.7302, 0.1479, 0.1985], ["O", 0.255, 0.7715, 0.8104], ["Mg", 0.8618, 0.6507, 0.9248], ["Si", 0.3431, 0.3296, 0.158], ["Mg", 0.724, 0.4607, 0.853], ["Mg", 0.7525, 0.7767, 0.2552], ["Si", 0.0506, 0.0364, 0.3627], ["O", 0.8369, 0.2733, 0.4342], ["O", 0.1031, 0.9172, 0.6989], ["Mg", 0.3277, 0.9836, 0.2976], ["Mg", 0.7658, 0.9839, 0.7017], ["O", 0.3645, 0.4481, 0.0876], ["Mg", 0.0454, 0.2726, 0.9258], ["Mg", 0.1681, 0.1126, 0.0778], ["Mg", 0.5778, 0.6696, 0.8218], ["O", 0.4686, 0.3169, 0.906], ["Mg", 0.3838, 0.7629, 0.932], ["O", 0.2493, 0.7396, 0.0386], ["Mg", 0.0595, 0.382, 0.1761], ["O", 0.6054, 0.1392, 0.4554], ["O", 0.877, 0.3642, 0.1349], ["Mg", 0.2909, 0.3468, 0.5474], ["O", 0.7001, 0.1895, 0.6785], ["O", 0.8406, 0.7305, 0.4071], ["O", 0.0226, 0.6883, 0.7305], ["O", 0.1752, 0.0709, 0.3036], ["O", 0.48, 0.7453, 0.704], ["O", 0.1193, 0.6725, 0.4091], ["Mg", 0.5605, 0.9747, 0.4054], ["O", 0.4228, 0.6768, 0.411], ["Mg", 0.787, 0.1098, 0.3686], ["Mg", 0.5633, 0.6877, 0.5641], ["Mg", 0.3362, 0.641, 0.6947], ["Mg", 0.8419, 0.3799, 0.3029], ["Mg", 0.4362, 0.9866, 0.0703], ["O", 0.446, 0.5465, 0.5871], ["O", 0.9074, 0.9963, 0.8017], ["Si", 0.5848, 0.1744, 0.5919], ["Mg", 0.617, 0.5228, 0.2762], ["O", 0.1313, 0.306, 0.4973], ["O", 0.4849, 0.8971, 0.942], ["O", 0.7215, 0.8654, 0.0943], ["O", 0.324, 0.9531, 0.6977], ["O", 0.3429, 0.2149, 0.4526], ["Si", 0.2262, 0.8497, 0.6965], ["Mg", 0.2156, 0.0681, 0.7908], ["O", 0.9693, 0.7889, 0.9409], ["O", 0.1333, 0.5416, 0.172], ["O", 0.2053, 0.1572, 0.6527], ["Si", 0.2373, 0.4426, 0.7747], ["Mg", 0.2043, 0.2337, 0.3586], ["Mg", 0.3374, 0.0841, 0.5604], ["Si", 0.4129, 0.5395, 0.4488], ["O", 0.3113, 0.2267, 0.0564], ["O", 0.8561, 0.537, 0.7955], ["O", 0.3277, 0.3649, 0.7086], ["Si", 0.4164, 0.2037, 0.9606], ["Mg", 0.0907, 0.6415, 0.576], ["O", 0.9286, 0.5529, 0.5349], ["O", 0.5967, 0.8513, 0.5205], ["Mg", 0.0249, 0.5239, 0.7981], ["O", 0.7161, 0.7384, 0.8898], ["Mg", 0.9706, 0.3816, 0.4897], ["O", 0.7202, 0.9354, 0.3365], ["O", 0.2283, 0.3334, 0.2334], ["Mg", 0.6628, 0.891, 0.9369], ["Si", 0.2205, 0.8325, 0.1395], ["O", 0.1267, 0.3814, 0.8346], ["O", 0.6605, 0.4001, 0.1701], ["O", 0.9259, 0.0246, 0.0375], ["Mg", 0.1169, 0.7205, 0.8922], ["O", 0.7173, 0.3281, 0.962], ["Mg", 0.4598, 0.4828, 0.9429], ["O", 0.3596, 0.1084, 0.8755], ["Mg", 0.9782, 0.9488, 0.5704], ["Mg", 0.4575, 0.8884, 0.6032], ["O", 0.0977, 0.097, 0.9065], ["O", 0.7662, 0.5174, 0.361], ["Mg", 0.5988, 0.2405, 0.1457], ["Si", 0.8128, 0.6014, 0.4603], ["O", 0.2999, 0.8105, 0.2575], ["O", 0.7187, 0.6233, 0.5611], ["O", 0.5177, 0.1338, 0.036], ["O", 0.4937, 0.9526, 0.2342], ["O", 0.6076, 0.6828, 0.2215], ["O", 0.0614, 0.5778, 0.9575], ["O", 0.5048, 0.4615, 0.3823], ["O", 0.8252, 0.0313, 0.5418], ["Mg", 0.7228, 0.1837, 0.8595], ["Mg", 0.8529, 0.6555, 0.6727], ["O", 0.4547, 0.2758, 0.2289], ["Mg", 0.6489, 0.6839, 0.0538], ["Mg", 0.7647, 0.8648, 0.4907], ["O", 0.1799, 0.5308, 0.6779], ["O", 0.9805, 0.2512, 0.6431], ["Mg", 0.4904, 0.2849, 0.4007], ["O", 0.8933, 0.1963, 0.8947], ["Mg", 0.8997, 0.1664, 0.1383], ["O", 0.5246, 0.2992, 0.5801]]}, "run_times": ["r²SCAN and HSE06 on the channel's crystal in our DFT code (4 atoms): 11 s on 16 vCPUs (Intel Xeon).", "melt, quench and vibrations of the glass with PET-MAD, 6 runs (132 atoms): 2,830 to 3,625 s each on 4 vCPUs (AMD EPYC).", "r²SCAN relaxation of the glass in our DFT code, 6 runs (132 atoms): 139 to 285 s each on 16 vCPUs (AMD EPYC, Intel Xeon).", "levels of the glass in our DFT code, once with HSE06 and twice with dielectric-dependent PBE0, 6 runs (132 atoms): 309 to 537 s each on 16 vCPUs (AMD EPYC, Intel Xeon).", "melt and quench of the insulator on the channel with PET-MAD, 10 runs (309 atoms): 783 to 2,295 s each on 16 vCPUs (AMD EPYC, Intel Xeon).", "r²SCAN relaxation of the stack in our DFT code, 10 runs (399 atoms): 324 to 617 s each on 16 vCPUs (AMD EPYC, Intel Xeon)."]}